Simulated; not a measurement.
{"formula": "Mn4Co3", "space_group": "R-3", "property": "surface energy and work function", "of": {"face": "(1 0 -1 1)", "terminations": ["Mn, with Mn at 0.32 Å and Co at 0.62 Å beneath it as cut", "Mn, with Co at 0.30 Å, Mn at 0.65 Å, Co at 0.91 Å and Mn at 1.29 Å beneath it as cut"]}, "method": {"name": "r²SCAN on a slab", "program": "dft", "known_error": "In our r²SCAN tests on four faces of Fe and Ni, work functions were 0.25 to 1.0 eV too low, and Fe's mean surface energy matched measurement; other magnets' are untested."}, "notes": ["The slab was started in the crystal's magnetic order, and no other was tried at the face.", "The surface stress is rough: in our test on one face of a metal, it went from 0.8 to 1.9 N/m with the mesh and the thickness.", "The moments are sizes, for each element's outermost atoms, however deep those lie. Each is within a sphere whose radius is about 0.4 of its atom's shortest bond, so a change in that bond at the face changes the value by that alone.", "The slab's two sides differ, so its energy and stress are their means, and any pair of numbers is in the order of the terminations.", "The slab is bare and stoichiometric. A learned potential (PET-OMat) chose its cut and starting positions, from which r²SCAN relaxed it, with its middle held. A reconstruction may have been missed, and no other thickness was tried.", "The remaining notes are on the crystal's structure and ground state.", "r²SCAN puts the magnetic metals Cr, Fe and Co too low in energy beside many of their compounds, so one that has been made can seem unstable, most of all where that element is among its competing phases.", "r²SCAN can give a metal moments that are too large, or that the real one lacks, and can choose the wrong order.", "r²SCAN's large moments on Mn made several metals' volumes over 5% too large in our tests."], "caution": "Some of these results are doubtful; see the notes after them.", "structure": {"cell": {"a": 10.756, "c": 4.986}, "sites": [["Mn", "3a", 0, 0, 0], ["Mn", "3b", 0, 0, 0.5], ["Mn", "18f", 0.0493, 0.2446, 0.1713], ["Co", "18f", 0.0484, 0.2365, 0.6704]], "relaxed_in": "r²SCAN", "starting_structure": "a calculated one from the Alexandria database", "slab": {"atoms": 42, "thickness_A": 13.2, "surface_cell": {"a": 6.43, "b": 6.43, "gamma": 113.6}}}, "values": {"mean_surface_energy_J_per_m2": 2.46, "work_function_eV": [4.01, 4.03], "mean_tensile_surface_stress_averaged_over_directions_N_per_m": 0.5, "outer_atoms_move_out_from_slab_middle_A": [{"Mn": 0.23}, {"Mn": -0.06}], "moment_within_spheres_of_topmost_atoms_μB": [{"Mn": 4.11, "Co": 1.71}, {"Mn": 3.82, "Co": 1.8}], "their_moment_within_spheres_in_the_crystal_μB": [{"Mn": 3.44, "Co": 1.38}, {"Mn": 3.17, "Co": 1.38}]}, "ground_state": {"method": "r²SCAN", "program": "dft", "energy_above_hull_meV_per_atom": 49, "magnetic_order": "ferrimagnetic"}, "notes_on_the_results": {"notes": ["Relaxing forms new Mn–Co bonds of 2.42 Å in place of severed ones.", "It moves Mn atoms by up to 2.6 Å, so the values are of a face that has rearranged, and may no longer end as it was cut.", "The cut breaks 39.6 Mn–Co (2.48 to 2.85 Å), 29.0 Mn–Mn (2.49 to 2.95 Å) and 10.6 Co–Co (2.86 to 2.91 Å) bonds per nm², for the two new faces together.", "Another cut of this face gives 2.45 J/m²."]}, "run_times": {"this_property": ["The learned potential PET-OMat, first guess at the structure, which DFT may not use (14 atoms): 9 s on 4 vCPUs (AMD EPYC).", "The learned potential PET-OMat, screening and relaxations of candidate slabs, 3 runs (at most 96 atoms): from 60 s (1 face) to 3.1 min (13 faces) on 16 vCPUs, summing to 5.9 min.", "r²SCAN relaxation in a fixed cell (70 atoms, 24 k-points, spin-polarised, cell with vacuum, 8 steps): 26 s on one H100 GPU.", "r²SCAN single point (70 atoms, 40 k-points, spin-polarised, cell with vacuum): 13 s on one H100 GPU.", "r²SCAN single point, 2 runs (14 atoms, spin-polarised): 6.0 min (1,280 k-points) and 7.0 min (1,287 k-points) on 4 vCPUs (Intel Xeon 6975P-C).", "r²SCAN single point, 2 runs (28 atoms, spin-polarised): 4.8 min (675 k-points) and 5.4 min (715 k-points) on 16 vCPUs.", "r²SCAN relaxation in a fixed cell, 4 runs (spin-polarised, cell with vacuum): from 2.9 min (28 atoms, 48 k-points, 6 steps) to 11 min (42 atoms, 36 k-points, 6 steps) on 16 vCPUs, summing to 30 min.", "r²SCAN single point, 4 runs (spin-polarised, cell with vacuum): from 5.2 min (28 atoms, 99 k-points) to 12 min (84 atoms, 45 k-points) on 16 vCPUs (Intel Xeon), summing to 28 min.", "r²SCAN single point (14 atoms, 1,215 k-points, spin-polarised): 6 s on one H100 GPU.", "Together these used 20 vCPU-hours and 45 s of an H100.", "These runs were for 5 cuts of its faces together."]}}